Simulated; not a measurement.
{"formula": "FrCrP2S7", "space_group": "C2", "property": "band gap", "method": {"name": "HSE06, without phonons or spin–orbit coupling, but for the values that name the coupling", "program": "dft", "known_error": "In our tests on 44 magnetic insulators of 3d metals, HSE06 missed the measured gap, mostly an edge of absorption, by 0.7 eV on average, and was usually too wide."}, "notes": ["Whether the gap is direct is judged in the zone of the magnetic cell, which is twice as large as the crystal's primitive cell and folds its bands.", "HSE06 can open a false gap in a magnetic chalcogenide, pnictide or intermetallic compound of V, Cr, Fe, Co or Ni that is really a metal, or make a real gap far too wide: in one of our tests three times the measured one.", "Excitations within a partly filled d shell can absorb light far below this gap.", "That is with the moments along c, and is only an estimate, since a magnet's band edges may be other states in the two methods.", "The remaining notes are on the crystal's structure and ground state.", "Nearly all the compounds of Fr from which the hull is built are copies of like elements' compounds, so a missing competing phase is likelier than usual.", "r²SCAN+rVV10 can choose the wrong magnetic order, or give one to a crystal that really has none."], "values": {"band_gap_eV": 3.11, "gap_type": "indirect", "least_direct_gap_eV": 3.16, "band_gap_with_spin_orbit_eV": 3.1}, "structure": {"cell": {"a": 8.615, "b": 9.529, "c": 6.861, "beta": 97.36}, "sites": [["Fr", "2a", 0, 0, 0], ["Cr", "2b", 0, 0.4118, 0.5], ["P", "4c", 0.1998, 0.7617, 0.5735], ["S", "2b", 0, 0.8948, 0.5], ["S", "4c", 0.1374, 0.588, 0.7118], ["S", "4c", 0.1593, 0.3841, 0.2377], ["S", "4c", 0.1832, 0.2402, 0.6619]], "relaxed_in": "r²SCAN+rVV10", "starting_structure": "a guess, made by putting other elements into another crystal's structure, with its cell estimated from like compounds, by learned potentials and a fit to DFT's volumes"}, "ground_state": {"method": "r²SCAN+rVV10", "program": "dft", "energy_above_hull_meV_per_atom": 0, "band_gap_eV": 2.15, "band_gap_with_spin_orbit_eV": 2.14, "magnetic_order": "antiferromagnetic"}, "notes_on_the_results": {"notes": ["The gap with spin–orbit coupling is HSE06's, less the 0.01 eV that the coupling takes from the gap in r²SCAN+rVV10 on this structure."]}, "run_times": {"this_property": ["HSE06 single point with band energies (22 atoms, 8 k-points, bands at 5 k-points, spin-polarised): 38 s on 32 vCPUs (Intel Xeon)."]}}